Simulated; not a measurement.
{"property": "capture of carriers at a defect's level", "host": "wurtzite AlN", "formula": "AlN", "space_group": "P6_3mc", "defect": "Mg on a site of Al next to Y on a site of Al", "symbol": "Mg_Al–Y_Al", "level": "(0/-1)", "series": ["Capture at the levels of Mg_Al–Y_Al in wurtzite AlN", "Capture at the (0/-1) level of Mg_Al in wurtzite AlN, alone and with a neighbouring defect", "Capture at the (0/-1) level of Y_Al in wurtzite AlN, alone and with a neighbouring defect"], "method": "Every value is calculated by DFT, and not measured, in our plane-wave PAW DFT code. Each is under its method's name: the screened hybrid HSE06; DD-r²SCAN, which is r²SCAN with a share of 1/ε∞ = 0.236 of unscreened exact exchange; the middle-range hybrid HISS; or plain r²SCAN, whose gap is too narrow. The cell has 160 sites, on r²SCAN's lattice, with one mean-value k-point and smooth cutoffs centred on 480 eV (HSE06 and HISS) and 510 eV (DD-r²SCAN and r²SCAN). Each charge's start came from a search of many sites, shapes and spins in r²SCAN and HSE06, on an earlier build. HSE06 relaxed those starts. To find two states that a downhill path joins, one charge's structure is then given the other charge and relaxed. Each method relaxed both states at those spins, and followed each along the line through the minima, with closed shells kept unpolarised. Lower electronic states were searched for at both minima's structures, and not at the other points. The points take a looser SCF tolerance than the default, which moved a test's energy by under 0.2 meV. Where the carrier leaves its orbital on the defect, the difference of the two curves is extended as a straight line. Levels have Kumagai and Oba's correction (Phys. Rev. B 89, 195205), and count from that method's own band edges. The ions beyond the cell are added, as a second vibration that a point charge displaces, to the relaxation energies, Huang–Rhys factors, light, barriers and cross-sections. Cross-sections follow Alkauskas, Yan and Van de Walle (Phys. Rev. B 90, 075202), on each method's anharmonic curves. All take HSE06's electron–phonon coupling with the bands within 26 meV of the edge, uncorrected for the cell's charge, and a point charge's Sommerfeld factor at HSE06's harmonic mean mass. That analysis is by our own code. There is no spin–orbit coupling, dispersion term, vibrational entropy or narrowing of the gap by vibrations.", "lab_check": {"result": "This kind missed most of the marks that were set before it was compared with measurements. Only its levels passed. The figures are HSE06's, mostly for Si, Ge and GaN, and no gate oxide or silicon nitride was checked.", "levels": "Passed in HSE06 and DD-r²SCAN, and missed in the other two. 55 of 57 were found, and missed by 0.13 eV on average (10% of the gap), and by up to 0.67. DD-r²SCAN's missed by 0.13, HISS's by 0.18 and r²SCAN's by 0.28. Differences within a host missed by 0.14 eV, which is 90% of their mean size, though those over 0.2 eV had the right sign in 93% of pairs. The only three in oxides (Ga₂O₃ and ZnO) were all about 0.4 eV too shallow (34 to 71% of their depth). HSE06's gaps of GaN and AlN are 8% too narrow, and the other hybrids' 5 to 16% too wide. Oxides' gaps may be further off.", "relaxation_energies": "Missed. 20 were too large by 0.17 eV on average (53% of the measured mean), as an offset and not a factor, and the other hybrids' were larger still. In GaN about 0.07 eV of that comes from how the measured ones are defined. Changes within a host were good to 28%, and those over 0.1 eV had the right sign in 96% of pairs. Ten phonon energies were 37% too low, largely as they leave out the ions beyond the cell.", "light": "Missed. All 16 energies were too low, by 0.45 eV on average (17%; DD-r²SCAN's missed by 12% and HISS's by 11%) and by up to 1.3 in ZnO, though changes over 0.2 eV within a host all had the right sign. Ten widths in GaN were within 11% on average, but their order was unreliable.", "cross_sections": "Missed badly. 30 of 44 got a value. The 16 that release under three times their relaxation energy were off by a median factor of 10, and by up to 10⁵. The other 14 were off by a median factor of about 6,000, and by up to 10¹⁰ or more, nearly all too low, as were all 7 at attractive centres.", "barriers": "Missed. The cross-sections' own had a value for only 11, which missed by 0.02 eV on average, or as much as their size. Of the 16 classical barriers on the curves, 8 were under 0.1 eV, and the rest were 0.12 to 2.3 eV. So a high barrier or a small cross-section here doesn't show that the real capture is slow."}, "known_error": "A random sample, of 69 levels of 25 defects, was repeated in HSE06 in a cell about twice as large, at one k-point. In gaps over 2 eV the levels moved by 0.3% of the gap on average, the relaxation energies by 1.5% of their mean and the barriers by 5% of theirs. In narrower gaps those were 1.3%, 7% and 27%, the last mostly in a few cases. Cross-sections typically moved under twofold, but at worst by over 10⁵ (in Ge). By the later, fuller set of those repeats, about one in nine distances between the minima, and one in seven Huang–Rhys factors, moved by 10% or more. Searching 26 crossings in all coordinates changed their barriers by about 20% of their mean, and lowered 5 by over 0.1 eV. In a small cell, VASP's HSE06 repeated 172 sums of the two relaxation energies to 0.3% of their mean in the wider gaps, and to 0.5% in the narrower. In one more it ended in another electronic state, and was 55% higher. A barrier that rests on an extended curve is rough. Searching 61 defects again, with three times the random moves, found a lower state at 7 of their 183 stable charges (4%).", "definitions": "Q is the mass-weighted distance along the straight line from the higher charge's minimum (x = 0) to the lower's (x = 1). A charge's relaxation energy is its energy at the other's structure above its own minimum. Its phonon energy is from the cell's curvature along Q about that minimum, and its Huang–Rhys factor counts the phonons in its relaxation. A barrier on the curves is the least classical energy at which the two states meet, with the carrier at its band's edge. Tunnelling or a crossing off the line can make a real activation energy far lower, and a repulsive centre's field adds to it. Marcus's is (released − λ)²/4λ, for the mean relaxation energy λ, where the two are within twofold. A capture is inverted if it releases more than the final charge's relaxation energy. Light's energies are vertical ones, between the level and that band's edge. They're given where they lie in the gap and both charges keep the carrier on the defect, and don't show that it glows. A width is at half height, for a Gaussian. It takes one vibration along the line for all those in the cell, and so is narrower than they would give wherever soft and stiff ones both take part. A cross-section is for direct capture by many phonons alone, into one final structure, and is the coefficient over √(3kT/m), with the density-of-states mass. It leaves out capture through excited or hydrogen-like states, other vibrations, Auger capture and light, so a real one can be far larger. The carrier is taken to be in its band, though many oxides trap holes by themselves. A host's atom between the sites, with an empty site beside it, has sometimes just swung aside by about 1 Å, with its bonds whole. A small v is a vacancy.", "band_gap_eV": {"HSE06": 5.59, "DD-r²SCAN": 6.65, "HISS": 6.62, "r²SCAN": 4.91}, "level_above_valence_band_eV": {"HSE06": 0.95, "DD-r²SCAN": 1.48, "HISS": 1.37, "r²SCAN": 0.55}, "distance_between_the_minima_u½Å": {"HSE06": 1.86, "DD-r²SCAN": 1.85, "HISS": 1.82, "r²SCAN": 1.67}, "longest_move_of_an_atom_Å": {"HSE06": 0.18, "DD-r²SCAN": 0.18, "HISS": 0.17, "r²SCAN": 0.16}, "part_of_each_relaxation_energy_from_ions_beyond_the_cell_eV": 0.2, "states": [{"charge": 0, "net_spin_μB": 1, "structure_in_HSE06": "One Mg lies on a 4-fold site of Al, with 4 N at 1.98 to 2.12 Å. One Y lies on a 4-fold site of Al, with 5 N at 2.14 to 2.81 Å. Those two atoms are 3.08 Å apart.", "relaxation_energy_eV": {"HSE06": 0.64, "DD-r²SCAN": 0.76, "HISS": 0.83, "r²SCAN": 0.44}, "phonon_energy_meV": {"HSE06": 34, "DD-r²SCAN": 38, "HISS": 40, "r²SCAN": 29}, "Huang_Rhys_factor": {"HSE06": 14.0, "DD-r²SCAN": 17.0, "HISS": 18.0, "r²SCAN": 9.9}}, {"charge": -1, "net_spin_μB": 0, "structure_in_HSE06": "One Mg lies on a 4-fold site of Al, with 4 N at 2.00 to 2.06 Å. One Y lies on a 4-fold site of Al, with 5 N at 2.11 to 2.90 Å. Those two atoms are 3.09 Å apart.", "relaxation_energy_eV": {"HSE06": 0.76, "DD-r²SCAN": 0.84, "HISS": 0.88, "r²SCAN": 0.59}, "phonon_energy_meV": {"HSE06": 37, "DD-r²SCAN": 40, "HISS": 42, "r²SCAN": 35}, "Huang_Rhys_factor": {"HSE06": 17.0, "DD-r²SCAN": 18.0, "HISS": 18.0, "r²SCAN": 13.0}}], "electron_capture": {"reaction": "Mg_Al–Y_Al(0) + e⁻ → Mg_Al–Y_Al(-1)", "centre": "neutral", "energy_released_eV": {"HSE06": 4.65, "DD-r²SCAN": 5.17, "HISS": 5.24, "r²SCAN": 4.36}, "barrier_rests_on_an_extended_curve_in": "r²SCAN", "barrier_on_the_curves_eV": {"HSE06": "over 2.5", "DD-r²SCAN": "over 2.5", "HISS": "over 2.5", "r²SCAN": "over 2.5"}, "Marcus's_barrier_eV": {"HSE06": "over 2.5", "DD-r²SCAN": "over 2.5", "HISS": "over 2.5", "r²SCAN": "over 2.5"}, "emitted_light_eV": {"HSE06": 3.88, "DD-r²SCAN": 4.34, "HISS": 4.36, "r²SCAN": 3.76}, "its_width_at_0_K_eV": {"HSE06": 0.49, "DD-r²SCAN": 0.51, "HISS": 0.53, "r²SCAN": 0.46}, "absorbed_light_that_frees_the_carrier_eV": {"HSE06": 5.28, "DD-r²SCAN": 5.93, "HISS": 6.08, "r²SCAN": 4.8}, "doubts_on_the_cross_section": "In HSE06 the capture releases over three times its relaxation energy, where one vibration gives far too little, and other routes usually take over.", "direct_multiphonon_cross_section_at_300_K_cm²": {"HSE06": "under 1e-24", "DD-r²SCAN": "under 1e-24", "HISS": "under 1e-24", "r²SCAN": "under 1e-24"}, "in_HSE06": {"coupling_eV_per_u½Å": 0.025, "coupling_taken_at": "Mg_Al–Y_Al(-1)", "Sommerfeld_factor_at_300_K": 1.0}}, "hole_capture": {"reaction": "Mg_Al–Y_Al(-1) + h⁺ → Mg_Al–Y_Al(0)", "centre": "attractive", "energy_released_eV": {"HSE06": 0.95, "DD-r²SCAN": 1.48, "HISS": 1.37, "r²SCAN": 0.55}, "barrier_rests_on_an_extended_curve_in": "HSE06, DD-r²SCAN, HISS and r²SCAN", "barrier_on_the_curves_eV": {"HSE06": 0.05, "r²SCAN": 0.01}, "Marcus's_barrier_eV": {"HSE06": 0.02, "DD-r²SCAN": 0.14, "HISS": 0.08, "r²SCAN": 0.0}, "emitted_light_eV": {"HSE06": 0.31, "DD-r²SCAN": 0.72, "HISS": 0.54, "r²SCAN": 0.11}, "its_width_at_0_K_eV": {"DD-r²SCAN": 0.47}, "absorbed_light_that_frees_the_carrier_eV": {"HSE06": 1.71, "DD-r²SCAN": 2.31, "HISS": 2.26, "r²SCAN": 1.14}, "doubts_on_the_cross_section": "With the coupling at Mg_Al–Y_Al(-1) instead, HSE06 gives 5.1e-15 cm². A value over 2.7e-14 cm² passes what s-wave scattering allows at 300 K, so it only shows that the capture is very fast.", "direct_multiphonon_cross_section_at_300_K_cm²": {"HSE06": 2.4e-13, "DD-r²SCAN": 1.2e-14, "HISS": 7.1e-14, "r²SCAN": 5e-13}, "its_range_among_the_hybrids_in_decades": 1.3, "in_HSE06": {"coupling_eV_per_u½Å": 0.059, "coupling_taken_at": "Mg_Al–Y_Al(0)", "Sommerfeld_factor_at_300_K": 16.0, "coefficient_at_300_K_cm³_per_s": 2.2e-06, "cross_section_cm²": {"150 K": 4.2e-13, "450 K": 1.9e-13}, "its_activation_energy_near_300_K_eV": -0.02}}, "agreement_between_methods": {"the_level_lies": {"in the gap's lower half": "HSE06, DD-r²SCAN, HISS and r²SCAN"}, "the_lower_barrier_on_the_curves_is": {"the hole's": "HSE06, DD-r²SCAN, HISS and r²SCAN"}, "the_electron's_capture_is": {"inverted": "HSE06, DD-r²SCAN, HISS and r²SCAN"}, "the_hole's_capture_is": {"inverted": "HSE06, DD-r²SCAN, HISS and r²SCAN"}, "range_of_λ_among_the_hybrids_as_percent_of_its_mean": 20}, "atoms_in_HSE06": {"orbital_that_takes_the_carrier": "By Löwdin's projections at x = 0.5 and one k-point, which can make like atoms differ, it has 56% on N4 (mostly p) and 8% on Y1 (mostly d), and 3% on the half of the atoms that is furthest from the defect.", "bonds_and_near_distances_that_change_most_Å_from_0_to_-1": ["N4–Mg1 2.123 → 2.030", "N3–Y1 2.814 → 2.899", "N4–Al2 1.877 → 1.811", "Al1–N4 1.875 → 1.810", "N4–Y1 2.173 → 2.111", "N3–Mg1 2.020 → 2.058"], "columns": "atom | place at x = 0, in Å from the defect's middle | move to x = 1, in Å | moments at x = 0 and 1, in μB | Bader charges likewise", "nearest_atoms": ["Mg1 | 0.77 0.45 -1.26 | 0.01 0.00 0.14 | 0.01 0.00 | 1.68 1.68", "Y1 | -0.77 -0.45 1.26 | -0.09 -0.05 0.08 | 0.08 0.00 | 2.00 1.98", "N1 | 2.41 -0.57 -1.68 | -0.01 0.01 -0.01 | 0.03 0.00 | -2.44 -2.47", "N2 | 0.71 2.38 -1.68 | 0.00 -0.01 0.00 | 0.03 0.00 | -2.44 -2.47", "N3 | -0.96 -0.56 -1.55 | 0.00 0.00 -0.02 | 0.00 0.00 | -2.45 -2.46", "N4 | 1.08 0.62 0.84 | -0.14 -0.08 0.07 | 0.61 0.00 | -1.77 -2.31", "N5 | -2.61 0.53 0.78 | -0.04 0.04 -0.02 | 0.02 0.00 | -2.33 -2.36", "N6 | -0.85 -2.54 0.78 | 0.01 -0.05 -0.02 | 0.02 0.00 | -2.33 -2.36", "N7 | -0.83 -0.48 3.48 | -0.01 -0.01 0.07 | 0.00 0.00 | -2.37 -2.38", "Al1 | 2.41 -0.52 1.49 | -0.08 0.05 -0.03 | 0.02 0.00 | 2.48 2.48", "Al2 | 0.77 2.36 1.49 | 0.00 -0.10 -0.03 | 0.02 0.00 | 2.48 2.48"]}, "curves_in_HSE06": {"columns": "x | Q in u½Å | the cell's energy in eV above its own minimum, of Mg_Al–Y_Al(0) | of Mg_Al–Y_Al(-1). Brackets mark a point that the curve leaves out, as one charge's electrons are changing their state there or before it, and a dash one that wasn't obtained.", "points": ["-2.27 | -4.24 | 2.590 | 5.506", "-1.66 | -3.09 | 1.395 | 3.740", "-1.09 | -2.03 | 0.601 | 2.360", "-0.54 | -1.00 | 0.146 | 1.308", "0.00 | 0.00 | 0.000 | 0.563", "0.25 | 0.47 | 0.030 | 0.319", "0.50 | 0.93 | 0.119 | 0.143", "0.75 | 1.40 | 0.258 | 0.036", "1.00 | 1.86 | 0.439 | 0.000", "1.49 | 2.78 | (0.852) | 0.143", "2.01 | 3.75 | (1.378) | 0.604", "2.53 | 4.72 | – | 1.403", "3.08 | 5.74 | – | 2.604"]}, "host_crystal": {"primitive_cell_Å": ["3.1071 0.0000 0.0000", "-1.5536 2.6908 0.0000", "0.0000 0.0000 4.9789"], "supercell_matrix": [[-4, 0, 0], [1, -2, 2], [2, 5, 0]], "nearest_image_Å": 12.4, "means_over_directions_in_r²SCAN": {"optical_permittivity": 4.24, "static_permittivity": 8.23, "mean_longitudinal_optical_phonon_meV": 113}, "masses_of_one_band_and_valley_in_HSE06": {"electron": {"density_of_states": 0.3, "harmonic_mean": 0.3}, "hole": {"density_of_states": 1.6, "harmonic_mean": 0.64}}}, "run_times": ["HSE06 relaxation and search for lower electronic states in our DFT code, 3 runs (160 atoms): 16 to 21 s each on one H100.", "HSE06 in our DFT code: both charges' relaxations, the points of both curves, and the searches for lower electronic states (160 atoms): 154 s on one H100.", "HSE06 relaxation of the perfect supercell, and band edges in the primitive cell, in our DFT code (160 atoms): 16 s on one H200.", "HSE06 electron–phonon couplings with the band edges in our DFT code (160 atoms): 93 s on one H100.", "DD-r²SCAN in our DFT code: both charges' relaxations, the points of both curves, and the searches for lower electronic states (160 atoms): 174 s on one H100.", "DD-r²SCAN relaxation of the perfect supercell, and band edges in the primitive cell, in our DFT code (160 atoms): 17 s on one H200.", "HISS in our DFT code: both charges' relaxations, the points of both curves, and the searches for lower electronic states (160 atoms): 176 s on one H100.", "HISS relaxation of the perfect supercell, and band edges in the primitive cell, in our DFT code (160 atoms): 34 s on one H200.", "r²SCAN in our DFT code: both charges' relaxations, the points of both curves, and the searches for lower electronic states (160 atoms): 521 s on 32 vCPUs (AMD EPYC 9755).", "r²SCAN relaxation of the perfect supercell, and band edges in the primitive cell, in our DFT code (160 atoms): 12 s on one H200."]}